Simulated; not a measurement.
{"formula": "Sn(SeO3)2", "space_group": "P2_1/c", "property": "point defect", "of": {"defect": "S on O's site", "site": ["O", "4e", 0.0827, 0.0646, 0.7433]}, "method": {"name": "r²SCAN supercell at one k-point, searched from several starting structures in PBEsol, corrected for its size, and set against HSE06's band edges", "program": "VASP 6.6.1, with our DFT code for the band edges and the permittivity, and pydefect 0.10.1 for the correction", "known_error": "This sort of defect wasn't checked systematically, but donors' levels deeper than 0.1 eV were 0.4 eV from measured ones on average, and anion vacancies' 0.6 eV; formation energies were 0.5 eV off for Schottky and Frenkel pairs, nearly all in halides, and a like calculation of neutral oxygen vacancies was 0.8 eV off."}, "notes": ["An electron that might trap itself beside it wasn't sought. Only the nearest neighbours are listed, so longer bonds may be left out.", "The remaining notes are on the crystal's structure and ground state.", "The gap in r²SCAN is typically 20 to 30% too narrow, by our tests."], "caution": "Some of these results are doubtful; see the notes after them.", "values": {"stable_charges": null, "transition_levels": null, "formation_energy_with_fermi_level_at_valence_band_top_eV": null, "formation_energy_with_fermi_level_in_mid_gap_eV": null}, "structure": {"cell": {"a": 4.811, "b": 8.594, "c": 7.036, "beta": 111.43}, "sites": [["Sn", "2a", 0, 0, 0], ["Se", "4e", 0.3616, 0.1509, 0.6883], ["O", "4e", 0.0827, 0.0646, 0.7433], ["O", "4e", 0.2782, 0.1567, 0.1984], ["O", "4e", 0.3493, 0.6538, 0.5794]], "relaxed_in": "r²SCAN", "starting_structure": "a calculated one from the Materials Project"}, "ground_state": {"method": "r²SCAN", "program": "our DFT code", "energy_above_hull_meV_per_atom": 0, "magnetic_order": "none"}, "notes_on_the_results": {"notes": ["Charges from +4 to −2 were calculated, in a supercell of 54 atoms whose images lie 9.6 Å apart. There, at one mean-value k-point, away from Γ, VASP relaxed 27 defect structures with PBEsol, and then, with r²SCAN, the best at each charge that the defect held. A relaxation stops, often at its first step in the second functional, once it is predicted to gain under 4 meV more in the first or 8 meV in the second, and that gain is counted. One that runs out of steps may have up to 50 meV left. The size correction (after Kumagai and Oba) uses a static permittivity of 5.3 to 12.5 by axis. Of three sites it is on the one that is lowest at a charge of 0, by 0.17 and 0.28 eV in PBEsol. Its other charges were started only there, and on another site its levels may differ.", "The band edges are HSE06's, by our DFT code, 5.0 eV apart. Aligned by the mean electrostatic potential, HSE06's valence-band top lies 0.61 eV below r²SCAN's, and its conduction-band bottom 0.33 eV above r²SCAN's, whose gap is 4.01 eV with the supercell's settings. These values leave out spin–orbit coupling, which hardly changes the ground state's gap. Unless it is said below, a deep level stays put while those edges move, so its depth changes by that edge's shift.", "The defect's levels aren't settled, since at a charge of +4 the whole cell rearranged. Started from the same rearrangement, the perfect supercell gains nothing that matters in PBEsol, so the rearrangement is the defect's own, and reaches too far for this cell.", "The study goes on without counting those runs of the defect, so none of the numbers below is settled. That leaves no calculated state at a charge of +4, though one there may be stable. It may lie far lower, so any formation energy below may be far too high, and any charge beyond those that were calculated is a guess. As the Fermi level rises through the gap, the defect's charge goes from +3 to 0, then −2. (+3/0) lies 1.06 eV above the valence-band top and 3.90 eV below the conduction-band bottom. It takes more than one electron at once (negative U), and there the charge +2 lies 0.16 eV higher and +1 lies 0.04 eV higher. (0/−2) lies 4.42 eV above the valence-band top and 0.53 eV below the conduction-band bottom. It takes more than one electron at once (negative U), and there the charge −1 lies 0.11 eV higher.", "At a charge of 0, it has 1 Se at 2.17 Å and 1 Sn at 2.48 Å, where O had 1 Se at 1.70 Å and 1 Sn at 2.06 Å, and lies 0.4 Å off the site. At a charge of −2, it has 1 Sn at 2.32 Å and 1 Se at 2.80 Å, where O had 1 Se at 1.70 Å and 1 Sn at 2.06 Å (of which 1 Se is now 3.38 Å away), and lies 0.8 Å off the site, and one Se atom has moved 1.4 Å away from the defect's site. At a charge of +3, with one unpaired electron and 80% of the atoms' spin on one S and one O, it has 1 O at 1.55 Å, where O had 1 Se at 1.70 Å and 1 Sn at 2.06 Å (of which 1 Sn is now 4.44 Å away and 1 Se is now 2.38 Å away), and lies 1.8 Å off the site, and one Se atom has moved 1.7 Å away from the defect's site.", "Formation energy, not settled: 3.00 eV with the Fermi level in mid-gap (−0.17 eV at the valence-band top and 1.93 eV at the conduction-band bottom), under the conditions of growth that favour the defect most, with chemical potentials, counted from the elements at 0 K, of −1.71 eV for S and −1.15 eV for O, in equilibrium with elemental Se, solid SnO₂ from the Materials Project and solid Sn(SO₄)₂ from the Materials Project. Where the energy is below zero, the defect would form until it had moved the Fermi level.", "At a charge of +3 the defect can capture an electron from the conduction-band bottom, which frees 3.74 eV. Its luminescence isn't settled, since its levels aren't, so these numbers are only for information. The atoms then move, by 17.7 amu^½ Å in mass-weighted distance, and give 0.96 eV to phonons, so the emission peaks at 2.78 eV. By the forces that set off that motion, the phonons' mean energy is 48 meV, and so the Huang–Rhys factor is 20. That makes the band 0.51 eV wide at half its height in the cold, and 0.59 eV at 300 K. The two states' parabolas cross 2.0 eV up, which is the classical barrier to capture without light. Any error in HSE06's gap passes into these energies. This capture is at the level (+3/+2), 1.21 eV above the valence-band top and 3.74 eV below the conduction-band bottom. That isn't among the levels above, since the state at a charge of +2 misses being stable by 0.16 eV where it comes nearest. In that state, it has 1 O at 1.72 Å, where O had 1 Se at 1.70 Å and 1 Sn at 2.06 Å (of which 1 Sn is now 2.80 Å away and 1 Se is now 2.26 Å away), and lies 0.7 Å off the site, and one Se atom has moved 0.8 Å away from the defect's site.", "At a charge of +4 at least one starting structure didn't settle, or rearranged the whole cell, and is left out.", "These further numbers aren't settled. A state at a charge of +4 isn't counted, since the whole cell rearranged. If it is counted, then by r²SCAN's own states, at +4, +3, +2, +1, 0, −1 and −2, (+4/0) lies 1.22 eV above the valence-band top.", "Another form of this crystal is 3 meV per atom lower, so this one may be unstable to a distortion that this supercell can't hold."]}, "run_times": {"this_property": ["Our DFT code, r²SCAN single point (18 atoms, 40 k-points): 13 s on 4 vCPUs (AMD EPYC).", "Our DFT code, HSE06 single point with band energies (18 atoms, 24 k-points, bands at 2 k-points): 61 s on 16 vCPUs (AMD EPYC).", "Our DFT code, r²SCAN single point with band energies (18 atoms, 72 k-points, bands at 4 k-points): 25 s on 4 vCPUs (AMD EPYC).", "Our DFT code, r²SCAN DFPT Γ-point phonons, permittivity and Born charges with their ground state (18 atoms, 40 k-points, further k-points of its own for the field's response): 45 s on 16 vCPUs (AMD EPYC).", "pydefect, finite-size charge corrections, 29 runs: 2 s each on 4 vCPUs, summing to 58 s.", "Its runs, timed or not, include those on the perfect crystal, and any on an element, but not those behind its hull of competing phases."]}}